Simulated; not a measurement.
{"material": "amorphous Ge₄₉Sb₇Se₂₂Te₂₂", "nominal_atomic_percent": {"Ge": 49.0, "Sb": 7.0, "Se": 22.0, "Te": 22.0}, "how_its_cells_were_made": "A learned potential (a NEP) cooled 6 melts of about 100 atoms (starting temperature 1200 K) at 0.7 K/ps, under 0.3 GPa, and another, PET-MAD, annealed them. VASP, in r²SCAN+rVV10 without spin, then relaxed each glass's atoms and volume at 0 K. The melts were cooled under a load, which was chosen to bring six trial glasses near their measured densities. So fast a quench leaves more disorder than a real glass has, and the composition may really crystallise or unmix.", "cells": 6, "density": {"method": "The volume that VASP's r²SCAN+rVV10 gave after the learned potential's quench.", "known_error": "It was about 4% under the measured density in 32 chalcogenide glasses and films.", "g_per_cm3": 5.23}, "thermal_conductivity": {"method": "Calculated by the harmonic theory of Allen and Feldman, in r²SCAN+rVV10 without spin, by our plane-wave PAW DFT code. That relaxed each cell's atoms again at its volume, to 0.003 eV/Å, and found its force constants by perturbation theory, at 300 eV and Γ. They were interpolated to 4×4×4 wavevectors. The long-ranged forces of the Born charges are left out in every cell, and the levels there are smeared by 0.05 eV. A mode's diffusivity sums its couplings to the others by the heat flux, and we gave that sum's delta function a Gaussian's standard deviation of 0.37 to 0.38 meV, which is four spacings of the lower half of the modes. The modes have Bose–Einstein statistics, and the structure is frozen at every temperature. Anharmonicity, the long free paths of sound waves, any electrons' heat and a film's interfaces are left out.", "known_error": "It usually reads low, and it failed its check on changes. For about 35 chalcogenide glasses and films at room temperature, it gave a median of about 0.75 of the measured value, and 0.6 to 1.15 for eight in ten. Most bulk selenides read about 0.7, as did Ge₂Sb₂Te₅, the best-measured film, while one laboratory's films and two Te-rich glasses mostly read high. It followed the changes among bulk Ge–Ga–Se glasses, but among like tellurides it did worse than assuming none. Other temperatures are unchecked, and many such glasses soften or crystallise below 600 K.", "numerical_tests": "In tests on about ten chalcogenide cells, another k-point moved the value at 300 K by up to 4%, and the recommended 500 eV by about 1% at most. Leaving out the Born charges' forces lowered it by 2 to 6%. VASP's force constants, with our own sum, gave 7% more in one cell. Twice the atoms moved GeSe₂'s by −1 ± 3%.", "at_300_k_w_per_m_k": 0.179, "its_standard_error_over_the_cells": 0.005, "by_cell_at_300_k_w_per_m_k": {"1": 0.185, "2": 0.173, "3": 0.186, "4": 0.158, "5": 0.196, "6": 0.178}, "thermal_diffusivity_at_300_k_mm2_per_s": 0.128, "by_temperature_w_per_m_k": {"100 K": 0.163, "150 K": 0.172, "200 K": 0.176, "250 K": 0.178, "300 K": 0.179, "400 K": 0.18, "500 K": 0.181, "600 K": 0.181}, "notes_on_the_results": {"cautions": ["Cell 1: Its response to a field was very uneven, or off by over 10% by the program's estimate, so it was run again without the field."]}}, "minimum_thermal_conductivity": {"method": "Cahill and Pohl's formula, for comparison, with the speeds of sound from Voigt's averages of VASP's r²SCAN+rVV10 elastic constants. For those a learned potential proposed how the ions follow a strain.", "known_error": "It reads high. For about 35 chalcogenides, the value at 300 K was a median 1.3 times the measured one, and 1.1 to 2.1 for eight in ten. Such cells' Young's moduli average about 14% under the measured ones, so the speeds are probably a little low.", "longitudinal_and_transverse_speeds_km_per_s": [2.82, 1.57], "at_300_k_w_per_m_k": 0.35, "at_high_temperature_w_per_m_k": 0.36}, "thermodynamics": {"method": "Our harmonic sums over the same r²SCAN+rVV10 modes of our DFT code, at constant volume.", "known_error": "They weren't checked against measurements. They leave out anharmonicity, expansion, the glass transition and the configurational entropy.", "heat_capacity_j_per_g_k": {"100 K": 0.204, "150 K": 0.238, "200 K": 0.254, "250 K": 0.262, "300 K": 0.267, "400 K": 0.272, "500 K": 0.274, "600 K": 0.276}, "vibrational_entropy_at_300_k_j_per_k_and_mole_of_atoms": 42.2, "zero_point_energy_mev_per_atom": 24.3}, "vibrations": {"method": "Our sums over the same harmonic r²SCAN+rVV10 modes and Allen–Feldman diffusivities of our DFT code, with the cells pooled. A participation ratio is 1 where all atoms share a mode's energy equally.", "known_error": "They weren't checked against measurements. In four cells of various glasses, VASP's wavenumbers agreed within about 5 cm⁻¹ (root mean square). So small a cell describes the lowest band poorly, and overstates a localised mode's participation ratio.", "columns": ["per cent of the modes", "their mean diffusivity in mm²/s", "per cent of the conductivity at 300 K", "their mean participation ratio at Γ"], "by_wavenumber_per_cm": {"0 to 20": [1.4, 0.65, 7.5, 0.22], "20 to 40": [7.5, 0.335, 20.5, 0.42], "40 to 60": [12.1, 0.24, 23.5, 0.45], "60 to 80": [13.3, 0.184, 19.8, 0.48], "80 to 100": [11.0, 0.132, 11.7, 0.46], "100 to 120": [6.1, 0.081, 4.0, 0.31], "120 to 140": [5.3, 0.059, 2.5, 0.25], "140 to 160": [6.4, 0.058, 2.9, 0.24], "160 to 180": [6.9, 0.048, 2.6, 0.21], "180 to 200": [6.4, 0.032, 1.5, 0.17], "200 to 220": [7.0, 0.03, 1.6, 0.16], "220 to 240": [6.3, 0.024, 1.1, 0.14], "240 to 260": [5.2, 0.017, 0.6, 0.12], "260 to 280": [3.1, 0.008, 0.2, 0.06], "280 to 300": [1.6, 0.003, 0.0, 0.04], "300 to 320": [0.1, 0.001, 0.0, 0.03]}}, "run_times": ["r²SCAN+rVV10 relaxation, perturbation theory with a field and Allen–Feldman sums in our DFT code (99 atoms): 1,131 s on 16 vCPUs (AMD EPYC).", "r²SCAN+rVV10 relaxation, perturbation theory and Allen–Feldman sums in our DFT code, 6 runs (99 to 101 atoms): 849 to 1,069 s each on 16 vCPUs (AMD EPYC)."]}